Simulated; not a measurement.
{"property": "capture of carriers at a defect's level", "host": "Hf₀.₅Zr₀.₅O₂ in hafnia's polar orthorhombic form, with Hf and Zr in alternate (001) planes", "formula": "HfZrO4", "space_group": "Pc", "defect": "an interstitial N", "symbol": "N_i", "level": "(+5/+4)", "method": "Every value is calculated by DFT, and not measured, in our plane-wave PAW DFT code. Each is under its method's name: the screened hybrid HSE06; DD-r²SCAN, which is r²SCAN with a share of 1/ε∞ = 0.205 of unscreened exact exchange; the middle-range hybrid HISS; or plain r²SCAN, whose gap is too narrow. The cell has 144 sites, on r²SCAN's lattice, with one mean-value k-point and smooth cutoffs centred on 510 eV (HSE06 and HISS) and 540 eV (DD-r²SCAN and r²SCAN). Each charge's start came from a search of many sites, shapes and spins in r²SCAN and HSE06. HSE06 relaxed those starts. To find two states that a downhill path joins, one charge's structure is then given the other charge and relaxed. Each method relaxed both states at those spins, and followed each along the line through the minima, with closed shells kept unpolarised. Lower electronic states were searched for at both minima's structures, and not at the other points. The points take a looser SCF tolerance than the default, which moved a test's energy by under 0.2 meV. Where the carrier leaves its orbital on the defect, the difference of the two curves is extended as a straight line. Levels have Kumagai and Oba's correction (Phys. Rev. B 89, 195205), and count from that method's own band edges. The ions beyond the cell are added, as a second vibration that a point charge displaces, to the relaxation energies, Huang–Rhys factors, light, barriers and cross-sections. Cross-sections follow Alkauskas, Yan and Van de Walle (Phys. Rev. B 90, 075202), on each method's anharmonic curves. All take HSE06's electron–phonon coupling with the bands within 26 meV of the edge, uncorrected for the cell's charge, and a point charge's Sommerfeld factor at HSE06's harmonic mean mass. That analysis is by our own code. There is no spin–orbit coupling, dispersion term, vibrational entropy or narrowing of the gap by vibrations.", "lab_check": {"result": "This kind missed most of the marks that were set before it was compared with measurements. Only its levels passed. The figures are HSE06's, mostly for Si, Ge and GaN, and no gate oxide or silicon nitride was checked.", "levels": "Passed in HSE06 and DD-r²SCAN, and missed in the other two. 55 of 57 were found, and missed by 0.13 eV on average (10% of the gap), and by up to 0.67. DD-r²SCAN's missed by 0.13, HISS's by 0.18 and r²SCAN's by 0.28. Differences within a host missed by 0.14 eV, which is 90% of their mean size, though those over 0.2 eV had the right sign in 93% of pairs. The only three in oxides (Ga₂O₃ and ZnO) were all about 0.4 eV too shallow (34 to 71% of their depth). HSE06's gaps of GaN and AlN are 8% too narrow, and the other hybrids' 5 to 16% too wide. Oxides' gaps may be further off.", "relaxation_energies": "Missed. 20 were too large by 0.17 eV on average (53% of the measured mean), as an offset and not a factor, and the other hybrids' were larger still. In GaN about 0.07 eV of that comes from how the measured ones are defined. Changes within a host were good to 28%, and those over 0.1 eV had the right sign in 96% of pairs. Ten phonon energies were 37% too low, largely as they leave out the ions beyond the cell.", "light": "Missed. All 16 energies were too low, by 0.45 eV on average (17%; DD-r²SCAN's missed by 12% and HISS's by 11%) and by up to 1.3 in ZnO, though changes over 0.2 eV within a host all had the right sign. Ten widths in GaN were within 11% on average, but their order was unreliable.", "cross_sections": "Missed badly. 30 of 44 got a value. The 16 that release under three times their relaxation energy were off by a median factor of 10, and by up to 10⁵. The other 14 were off by a median factor of about 6,000, and by up to 10¹⁰ or more, nearly all too low, as were all 7 at attractive centres.", "barriers": "Missed. The cross-sections' own had a value for only 11, which missed by 0.02 eV on average, or as much as their size. Of the 16 classical barriers on the curves, 8 were under 0.1 eV, and the rest were 0.12 to 2.3 eV. So a high barrier or a small cross-section here doesn't show that the real capture is slow."}, "known_error": "A random sample, of 69 levels of 25 defects, was repeated in HSE06 in a cell about twice as large, at one k-point. In gaps over 2 eV the levels moved by 0.3% of the gap on average, the relaxation energies by 1.5% of their mean and the barriers by 5% of theirs. In narrower gaps those were 1.3%, 7% and 27%, the last mostly in a few cases. Cross-sections typically moved under twofold, but at worst by over 10⁵ (in Ge). By the later, fuller set of those repeats, about one in nine distances between the minima, and one in seven Huang–Rhys factors, moved by 10% or more. Searching 26 crossings in all coordinates changed their barriers by about 20% of their mean, and lowered 5 by over 0.1 eV. In a small cell, VASP's HSE06 repeated 172 sums of the two relaxation energies to 0.3% of their mean in the wider gaps, and to 0.5% in the narrower. In one more it ended in another electronic state, and was 55% higher. A barrier that rests on an extended curve is rough. Searching 47 defects again, with three times the random moves, found a state that was over 0.1 eV lower at 5 of their 154 stable charges (3%), all in oxides.", "definitions": "Q is the mass-weighted distance along the straight line from the higher charge's minimum (x = 0) to the lower's (x = 1). A charge's relaxation energy is its energy at the other's structure above its own minimum. Its phonon energy is from the cell's curvature along Q about that minimum, and its Huang–Rhys factor counts the phonons in its relaxation. A barrier on the curves is the least classical energy at which the two states meet, with the carrier at its band's edge. Tunnelling or a crossing off the line can make a real activation energy far lower, and a repulsive centre's field adds to it. Marcus's is (released − λ)²/4λ, for the mean relaxation energy λ, where the two are within twofold. A capture is inverted if it releases more than the final charge's relaxation energy. Light's energies are vertical ones, between the level and that band's edge. They're given where they lie in the gap and both charges keep the carrier on the defect, and don't show that it glows. A width is at half height, for a Gaussian. It takes one vibration along the line for all those in the cell, and so is narrower than they would give wherever soft and stiff ones both take part. A cross-section is for direct capture by many phonons alone, into one final structure, and is the coefficient over √(3kT/m), with the density-of-states mass. It leaves out capture through excited or hydrogen-like states, other vibrations, Auger capture and light, so a real one can be far larger. The carrier is taken to be in its band, though many oxides trap holes by themselves. A host's atom between the sites, with an empty site beside it, has sometimes just swung aside by about 1 Å, with its bonds whole. A small v is a vacancy.", "notes_with_values_in_HSE06_unless_they_name_another_method": ["In this host HSE06 traps a hole with no defect, about 0.35 eV from its band's edge. So a defect binds one only by as much as its level is deeper than that.", "Some of these results are doubtful; see the notes after them."], "band_gap_eV": {"HSE06": 5.62, "DD-r²SCAN": 6.33, "HISS": 6.49, "r²SCAN": 4.47}, "level_above_valence_band_eV": {"HSE06": 0.29, "DD-r²SCAN": 0.46, "HISS": 0.59, "r²SCAN": -0.41}, "distance_between_the_minima_u½Å": {"HSE06": 3.37, "DD-r²SCAN": 3.31, "HISS": 3.35, "r²SCAN": 3.15}, "longest_move_of_an_atom_Å": {"HSE06": 0.35, "DD-r²SCAN": 0.35, "HISS": 0.33, "r²SCAN": 0.37}, "part_of_each_relaxation_energy_from_ions_beyond_the_cell_eV": 0.29, "states": [{"charge": 5, "net_spin_μB": 0, "structure_in_HSE06": "One N lies between the sites, with 3 O at 1.23 Å, 1 Zr at 2.58 Å and 2 Hf at 2.65 to 2.71 Å. Of the host's other atoms, these have drawn apart: Hf–O from 2.13 to 2.91 Å and O–Hf from 2.14 to 2.81 Å.", "relaxation_energy_eV": {"HSE06": 1.54, "DD-r²SCAN": 1.58, "HISS": 1.81, "r²SCAN": 0.93}, "phonon_energy_meV": {"HSE06": 35, "DD-r²SCAN": 36, "HISS": 36, "r²SCAN": 33}, "Huang_Rhys_factor": {"HSE06": 40.0, "DD-r²SCAN": 40.0, "HISS": 46.0, "r²SCAN": 23.0}}, {"charge": 4, "net_spin_μB": 1, "structure_in_HSE06": "One N lies between the sites, with 3 O at 1.30 to 1.31 Å, 2 Hf at 2.54 to 2.64 Å and 1 Zr at 2.62 Å.", "relaxation_energy_eV": {"HSE06": 1.6, "DD-r²SCAN": 1.65, "HISS": 1.69, "r²SCAN": 1.46}, "phonon_energy_meV": {"HSE06": 36, "DD-r²SCAN": 37, "HISS": 37, "r²SCAN": 36}, "Huang_Rhys_factor": {"HSE06": 40.0, "DD-r²SCAN": 40.0, "HISS": 42.0, "r²SCAN": 36.0}}], "electron_capture": {"reaction": "N_i(+5) + e⁻ → N_i(+4)", "centre": "attractive", "energy_released_eV": {"HSE06": 5.33, "DD-r²SCAN": 5.87, "HISS": 5.91, "r²SCAN": 4.88}, "barrier_on_the_curves_eV": {"HSE06": "not found, as the level stops moving", "DD-r²SCAN": "not found, as the level stops moving", "HISS": "not found, as the level stops moving", "r²SCAN": "not found, as the level stops moving"}, "Marcus's_barrier_eV": {"HSE06": 2.25, "DD-r²SCAN": "over 2.5", "HISS": 2.48, "r²SCAN": "over 2.5"}, "emitted_light_eV": {"HSE06": 3.73, "DD-r²SCAN": 4.22, "HISS": 4.22, "r²SCAN": 3.42}, "its_width_at_0_K_eV": {"HSE06": 0.5, "DD-r²SCAN": 0.51, "HISS": 0.53, "r²SCAN": 0.48}, "no_cross_section": "The curves give none."}, "hole_capture": {"reaction": "N_i(+4) + h⁺ → N_i(+5)", "centre": "repulsive", "energy_released_eV": {"HSE06": 0.29, "DD-r²SCAN": 0.46, "HISS": 0.59, "r²SCAN": -0.41}, "Marcus's_barrier_eV": {"HSE06": 0.26, "DD-r²SCAN": 0.2, "HISS": 0.19, "r²SCAN": 0.54}, "absorbed_light_that_frees_the_carrier_eV": {"HSE06": 1.89, "DD-r²SCAN": 2.11, "HISS": 2.27, "r²SCAN": 1.05}, "doubts_on_the_cross_section": "A point charge overstates the repulsion of so heavy or weakly screened a carrier.", "direct_multiphonon_cross_section_at_300_K_cm²": {"HSE06": "under 1e-24", "DD-r²SCAN": "under 1e-24", "HISS": "under 1e-24", "r²SCAN": "under 1e-24"}, "in_HSE06": {"coupling_eV_per_u½Å": 0.0066, "coupling_taken_at": "N_i(+5)", "Sommerfeld_factor_at_300_K": 1e-06}}, "agreement_between_methods": {"the_level_lies": {"in the gap's lower half": "HSE06, DD-r²SCAN and HISS", "outside the gap": "r²SCAN"}, "the_electron's_capture_is": {"inverted": "HSE06, DD-r²SCAN, HISS and r²SCAN"}, "the_hole's_capture_is": {"not inverted": "HSE06, DD-r²SCAN, HISS and r²SCAN"}, "range_of_λ_among_the_hybrids_as_percent_of_its_mean": 11}, "atoms_in_HSE06": {"orbital_that_takes_the_carrier": "By Löwdin's projections at x = 0.5 and one k-point, which can make like atoms differ, it has 38% on N1 (mostly p), 16% on O3 (mostly p), 16% on O1 (mostly p) and 15% on O2 (mostly p), and 1% on the half of the atoms that is furthest from the defect.", "bonds_and_near_distances_that_change_most_Å_from_+5_to_+4": ["Hf3–O1 2.907 → 2.579", "O3–Hf4 2.811 → 2.617", "Hf3–O7 2.860 → 3.047", "Hf1–N1 2.649 → 2.541", "O6–Zr1 2.981 → 3.079", "Zr2–O5 2.239 → 2.147"], "columns": "atom | place at x = 0, in Å from the defect's middle | move to x = 1, in Å | moments at x = 0 and 1, in μB | Bader charges likewise", "nearest_atoms": ["N1 | 0.00 0.00 0.00 | -0.14 -0.17 0.27 | 0.00 0.43 | 0.95 0.67", "O1 | 0.31 -1.12 -0.39 | -0.13 -0.17 0.08 | 0.00 0.15 | -0.62 -0.78", "O2 | 0.89 0.78 0.35 | -0.08 -0.06 -0.07 | 0.00 0.14 | -0.62 -0.76", "O3 | -1.18 0.35 0.06 | -0.16 -0.05 0.02 | 0.00 0.16 | -0.62 -0.75", "O4 | -0.24 0.89 -2.35 | 0.00 0.00 -0.03 | 0.00 0.00 | -1.36 -1.36", "Zr1 | -1.30 -0.86 -2.06 | 0.05 0.02 0.06 | 0.00 0.01 | 2.67 2.69", "Hf1 | 2.20 -0.97 1.12 | -0.06 0.04 -0.04 | 0.00 0.01 | 2.71 2.74", "Hf2 | -0.86 2.30 1.13 | 0.02 -0.06 -0.06 | 0.00 0.01 | 2.73 2.74", "O5 | 0.51 -1.82 2.02 | 0.03 -0.02 0.10 | 0.00 0.02 | -1.40 -1.39", "Hf3 | -0.88 -3.33 1.08 | 0.05 0.06 -0.07 | 0.00 0.01 | 2.77 2.78", "Hf4 | -3.56 -0.88 0.92 | 0.04 0.00 0.00 | 0.00 0.00 | 2.77 2.78", "Zr2 | 1.54 -3.17 3.48 | -0.01 -0.01 0.00 | 0.00 0.00 | 2.76 2.75", "O6 | -1.67 0.15 -4.84 | -0.01 0.02 -0.03 | 0.00 0.00 | -1.38 -1.38", "O7 | -2.82 -4.79 2.59 | -0.05 -0.04 0.06 | 0.00 0.00 | -1.38 -1.37"]}, "curves_in_HSE06": {"columns": "x | Q in u½Å | the cell's energy in eV above its own minimum, of N_i(+5) | of N_i(+4). Brackets mark a point that the curve leaves out, as one charge's electrons are changing their state there or before it, and a dash one that wasn't obtained.", "points": ["-1.23 | -4.15 | 2.597 | 4.545", "-0.91 | -3.06 | 1.401 | 3.419", "-0.60 | -2.02 | 0.604 | 2.598", "-0.30 | -1.01 | 0.150 | 1.935", "0.00 | 0.00 | 0.000 | 1.317", "0.25 | 0.84 | 0.099 | 0.826", "0.50 | 1.68 | 0.380 | 0.401", "0.75 | 2.53 | 0.793 | 0.107", "1.00 | 3.37 | (1.258) | 0.000", "1.29 | 4.35 | (1.741) | 0.150", "1.58 | 5.32 | (2.123) | 0.586", "1.91 | 6.45 | – | 1.301", "2.59 | 8.72 | – | (2.718)"]}, "host_crystal": {"primitive_cell_Å": ["0.0000 5.0511 0.0000", "-0.0077 0.0000 5.0781", "5.2654 0.0000 -0.0080"], "supercell_matrix": [[-2, 1, -1], [1, -2, -1], [-1, -2, 1]], "nearest_image_Å": 12.5, "means_over_directions_in_r²SCAN": {"optical_permittivity": 4.88, "static_permittivity": 23.6, "mean_longitudinal_optical_phonon_meV": 83}, "masses_of_one_band_and_valley_in_HSE06": {"electron": {"density_of_states": 1.8, "harmonic_mean": 1.8}, "hole": {"density_of_states": 2.5, "harmonic_mean": 1.7}}}, "notes_on_the_results": {"notes_with_values_in_HSE06_unless_they_name_another_method": ["This N_i(+5) lies 0.61 eV above the lowest that was found at that charge, and so is metastable. The level between the two charges' lowest states is at 0.90 eV from the valence band's edge.", "At the other charge's structure N_i(+5) has a lower electronic state than the one whose values are given: by 0.22 eV in HSE06 (net spin 0 μB), 0.30 eV in DD-r²SCAN (net spin 0 μB), 0.23 eV in HISS (net spin 0 μB) and 0.24 eV in r²SCAN (net spin 0 μB).", "N_i(+4) is never the lowest charge (a negative U), by at least 0.21 eV: +5 and +3 are equal at 0.69 eV from the valence band's edge.", "In HSE06, DD-r²SCAN, HISS and r²SCAN the charge correction of N_i(+5) is large or fits poorly, so the level is less sure.", "In HSE06, DD-r²SCAN and HISS the charge correction of N_i(+4) is large or fits poorly, so the level is less sure.", "In HSE06, DD-r²SCAN, HISS and r²SCAN the level stops moving along the line before it reaches the conduction band. An excited state, which an extended curve may follow, or other motions could still take it there, so this doesn't show that electrons are captured slowly.", "In HSE06 and DD-r²SCAN the curves leave out one or more points at or between the minima, from where the energy or slope breaks from their trend, so barriers beyond that are less sure.", "In r²SCAN the level lies outside the gap, so one of the two charges would give up its carrier to a band.", "In r²SCAN the relaxation energy of N_i(+5) is from a calculated point that the curves leave out, where the carrier has partly spread. The extended curve passes above it, at 1.29 eV, since the spreading lowers that point and the extension can overshoot.", "At charges of +5 and above the search for structures is much less sure in this polar host.", "With no defect, this host traps two holes in HSE06 as an O–O bond, and this level is little deeper than that, if at all. "]}, "run_times": ["HSE06 relaxation and search for lower electronic states in our DFT code, 4 runs (145 atoms): 27 to 42 s each on one H100.", "HSE06 in our DFT code: both charges' relaxations, the points of both curves, and the searches for lower electronic states (145 atoms): 231 s on one H100.", "HSE06 relaxation of the perfect supercell, and band edges in the primitive cell, in our DFT code (144 atoms): 24 s on one H200.", "HSE06 electron–phonon couplings with the band edges in our DFT code (145 atoms): 62 s on one H100.", "DD-r²SCAN in our DFT code: both charges' relaxations, the points of both curves, and the searches for lower electronic states (145 atoms): 344 s on one H100.", "DD-r²SCAN relaxation of the perfect supercell, and band edges in the primitive cell, in our DFT code (144 atoms): 24 s on one H200.", "HISS in our DFT code: both charges' relaxations, the points of both curves, and the searches for lower electronic states (145 atoms): 384 s on one H100.", "HISS relaxation of the perfect supercell, and band edges in the primitive cell, in our DFT code (144 atoms): 34 s on one H200.", "r²SCAN in our DFT code: both charges' relaxations, the points of both curves, and the searches for lower electronic states (145 atoms): 1,150 s on 32 vCPUs (AMD EPYC 9755).", "r²SCAN relaxation of the perfect supercell, and band edges in the primitive cell, in our DFT code (144 atoms): 17 s on 32 vCPUs (AMD EPYC)."]}